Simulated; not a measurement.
{"formula": "C4H9Li2MoNO9", "space_group": "C2/m", "property": "orbital make-up of the electronic states", "method": {"name": "r²SCAN+U+rVV10 (U = 2.7 eV on Mo), with Löwdin's projections of the states", "program": "our DFT code", "known_error": "In our tests on eleven compounds of Cr to Ni, VASP's U, which acts on other orbitals than our DFT code's, gave the d states 1 to 9 points more of the valence edge, in one made the lowest empty state another band's, and moved the d states' centre up by up to 0.4 eV and the anion's p down by up to 0.6 in the five where those were compared, while another choice of orbitals often changes a share by 10 to 60% of itself."}, "notes": ["Our DFT code projects the states on free atoms' orbitals, made orthogonal by Löwdin's method, and our own script averages over energy, so counts and shares are approximate.", "A shell's centre is the mean energy of the middle 80% of its filled states, over all its element's atoms, and its marks are the means around their 10% and 90% points. Its count includes its share of the bonds, so a formally empty shell has one too.", "What a shell has below the lowest energy that is counted, as in the 2s bands of N, O and F, is left out, so its count can be short.", "Energies are from the valence-band top, and states are counted down to −12 eV. A shell may have gaps between its marks, so its centre is a mean and needn't be a level. Weight in a distant band can pull a mark far out, and the centre too.", "The U lowers the filled states of the shell that it acts on and raises the empty ones, so these figures depend on its size.", "The shares of the highest filled and the lowest empty state are means over any states that are degenerate with them. Those within 0.3 eV can differ, since a flatter band nearby can outweigh that state.", "The rest of the states lies in shells that aren't named, such as most elements' outer s, or in no orbital, as between the atoms. Most metals' empty p shells aren't projected on, so their neighbours' counts and shares take in part of that weight.", "The remaining notes are on the crystal's structure and ground state.", "In our tests on oxides, the gap in r²SCAN with a U missed measured ones by 0.5 eV on average, and was about as often too wide as too narrow."], "structure": {"cell": {"a": 12.812, "b": 14.209, "c": 5.093, "beta": 96.19}, "sites": [["Li", "4g", 0, 0.0993, 0], ["Li", "4h", 0, 0.217, 0.5], ["Mo", "4i", 0.1475, 0, 0.5429], ["C", "8j", 0.1524, 0.4129, 0.6642], ["C", "8j", 0.1569, 0.3724, 0.3907], ["O", "4i", 0.0962, 0, 0.8489], ["O", "8j", 0.0935, 0.2073, 0.8594], ["O", "8j", 0.0956, 0.0975, 0.3682], ["O", "8j", 0.0932, 0.3104, 0.3095], ["O", "8j", 0.2302, 0.4031, 0.2623], ["N", "4i", 0.2867, 0, 0.2934], ["H", "4i", 0.2498, 0, 0.1054], ["H", "8j", 0.071, 0.4209, 0.7065], ["H", "8j", 0.0997, 0.2474, 1.018], ["H", "8j", 0.161, 0.1771, 0.8516], ["H", "8j", 0.1873, 0.3599, 0.8018]], "relaxed_in": "r²SCAN+U+rVV10 (U = 2.7 eV on Mo)", "starting_structure": "a measured one from the Crystallography Open Database"}, "values": {"filled_shells": {"Mo 4d": {"electrons_per_atom": 3.4, "centre_eV": -3.29, "lower_mark_eV": -5.3, "upper_mark_eV": -2.1}, "C 2p": {"electrons_per_atom": 2.4, "centre_eV": -5.39, "lower_mark_eV": -8.7, "upper_mark_eV": -2.0}, "O 2p": {"electrons_per_atom": 4.8, "centre_eV": -2.6, "lower_mark_eV": -6.7, "upper_mark_eV": -0.5}, "N 2p": {"electrons_per_atom": 3.7, "centre_eV": -4.85, "lower_mark_eV": -8.3, "upper_mark_eV": -1.0}, "H 1s": {"electrons_per_atom": 0.5, "centre_eV": -5.73, "lower_mark_eV": -9.3, "upper_mark_eV": -2.5}}, "shares_within_0.3_eV_of_the_valence_band_top_percent": {"O 2p": 83, "N 2p": 7, "C 2p": 5, "H 1s": 2, "the rest": 3}, "shares_within_0.3_eV_of_the_conduction_band_bottom_percent": {"Mo 4d": 56, "O 2p": 32, "C 2p": 2, "N 2p": 1, "H 1s": 1, "the rest": 6}, "shares_of_the_highest_filled_state_percent": {"O 2p": 77, "N 2p": 10, "C 2p": 8, "H 1s": 2, "the rest": 3}, "shares_of_the_lowest_empty_state_percent": {"Mo 4d": 57, "O 2p": 30, "N 2p": 2, "H 1s": 2, "C 2p": 1, "the rest": 8}}, "ground_state": {"method": "r²SCAN+U+rVV10", "program": "our DFT code", "energy_above_hull_meV_per_atom": 104, "magnetic_order": "none"}, "run_times": {"this_property": ["Our DFT code, r²SCAN+U+rVV10 single point with density of states (52 atoms, 45 k-points, 396-point k-mesh for the density of states): 1.8 min on 16 vCPUs (Intel Xeon)."]}}